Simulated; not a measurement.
{"material": "amorphous Ba₄₀B₃₄Si₂₆ oxide", "nominal_atomic_percent": {"B": 13.99, "Ba": 16.46, "O": 58.85, "Si": 10.7}, "how_its_cells_were_made": "The learned potential PET-MAD-S 1.6 cooled 6 melts of about 100 atoms (starting temperature 4100 to 4500 K) at 110 to 120 K/ps, with its pressure corrected to DFT's, to 45% of their starting temperature, and then to 300 K in a few ps. VASP, in r²SCAN+rVV10 without spin, then relaxed each glass's atoms and volume at 0 K. Springs kept the hot anions from pairing. So fast a quench leaves more disorder than a real glass has, and the composition may really crystallise or unmix.", "caution": "Some of these results are doubtful; see the notes after them.", "cells": 6, "density": {"method": "The volume that VASP's r²SCAN+rVV10 gave after the learned potential's quench.", "known_error": "It was 4% from the measured density (root mean square) in 45 oxide glasses and dense films.", "g_per_cm3": 3.94}, "thermal_conductivity": {"method": "Calculated by the harmonic theory of Allen and Feldman, in r²SCAN+rVV10 without spin, by our plane-wave PAW DFT code. That relaxed each cell's atoms again at its volume, to 0.003 eV/Å, and found its force constants by perturbation theory, at 500 eV and Γ. They were interpolated to 4×4×4 wavevectors, with the long-ranged forces of the Born charges. A mode's diffusivity sums its couplings to the others by the heat flux, and we gave that sum's delta function a Gaussian's standard deviation of 1.1 to 1.3 meV, which is four spacings of the lower half of the modes. The modes have Bose–Einstein statistics, and the structure is frozen at every temperature. Anharmonicity, the long free paths of sound waves, any electrons' heat and a film's interfaces are left out.", "known_error": "It usually reads low, and it failed its check on films. For about 55 bulk oxide glasses at room temperature, it gave a median 0.8 of the measured value, and 0.65 to 1.1 for eight in ten. About a quarter of those were measured as diffusivities, which we multiplied by our own heat capacities. For 19 oxide and nitride films the median was 0.8 too, but that range was 0.5 to 1.6, and it predicted the changes between one laboratory's films no better than assuming none. In–Zn and In–Ga–Zn oxides read 0.45 to 0.75, and no oxide of Hf or Zr could be checked. Other temperatures are nearly unchecked, and the cold values can be much lower still, as Si₃N₄'s was at 100 K.", "numerical_tests": "In tests on three to fourteen oxide cells each, other k-points, a higher cutoff or HSE06 moved the value at 300 K by under 2%. Twice the atoms moved Al₂O₃'s by 2%, and SiO₂'s by −1 ± 8%. VASP's force constants, with our own sum, agreed within 3% in two cells.", "cautions": ["Some of these results are doubtful; see the notes after them."], "at_300_k_w_per_m_k": 0.39, "its_standard_error_over_the_cells": 0.01, "by_cell_at_300_k_w_per_m_k": {"1": 0.403, "2": 0.419, "3": 0.338, "4": 0.393, "5": 0.404, "6": 0.382}, "thermal_diffusivity_at_300_k_mm2_per_s": 0.218, "by_temperature_w_per_m_k": {"100 K": 0.277, "150 K": 0.327, "200 K": 0.355, "250 K": 0.375, "300 K": 0.39, "400 K": 0.411, "500 K": 0.425, "600 K": 0.434}, "notes_on_the_results": {"cautions": ["In cells 1, 2 and 6, some interpolated modes away from Γ are imaginary, and are left out."]}}, "minimum_thermal_conductivity": {"method": "Cahill and Pohl's formula, for comparison, with the speeds of sound from Voigt's averages of VASP's r²SCAN+rVV10 elastic constants. For those a learned potential proposed how the ions follow a strain.", "known_error": "For about 75 oxides and nitrides, the value at 300 K was a median 1.0 times the measured one, and 0.7 to 1.6 for eight in ten. Such cells' Young's moduli average about a fifth under the measured ones, so the speeds are probably a tenth low.", "longitudinal_and_transverse_speeds_km_per_s": [4.07, 2.08], "at_300_k_w_per_m_k": 0.69, "at_high_temperature_w_per_m_k": 0.74}, "thermodynamics": {"method": "Our harmonic sums over the same r²SCAN+rVV10 modes of our DFT code, at constant volume.", "known_error": "They weren't checked against measurements. They leave out anharmonicity, expansion, the glass transition and the configurational entropy.", "heat_capacity_j_per_g_k": {"100 K": 0.23, "150 K": 0.306, "200 K": 0.365, "250 K": 0.413, "300 K": 0.453, "400 K": 0.514, "500 K": 0.556, "600 K": 0.585}, "vibrational_entropy_at_300_k_j_per_k_and_mole_of_atoms": 20.6, "zero_point_energy_mev_per_atom": 90.3}, "vibrations": {"method": "Our sums over the same harmonic r²SCAN+rVV10 modes and Allen–Feldman diffusivities of our DFT code, with the cells pooled. A participation ratio is 1 where all atoms share a mode's energy equally.", "known_error": "They weren't checked against measurements. In four cells of various glasses, VASP's wavenumbers agreed within about 5 cm⁻¹ (root mean square). So small a cell describes the lowest band poorly, and overstates a localised mode's participation ratio.", "columns": ["per cent of the modes", "their mean diffusivity in mm²/s", "per cent of the conductivity at 300 K", "their mean participation ratio at Γ", "per cent of the infrared intensity at Γ, by the Born charges of every cell"], "by_wavenumber_per_cm": {"0 to 100": [15.1, 0.432, 44.7, 0.2, 1.3], "100 to 200": [18.7, 0.239, 29.6, 0.33, 6.8], "200 to 300": [11.8, 0.175, 12.8, 0.26, 3.9], "300 to 400": [7.4, 0.105, 4.3, 0.21, 2.2], "400 to 500": [7.5, 0.109, 3.9, 0.24, 5.4], "500 to 600": [6.4, 0.063, 1.6, 0.17, 3.6], "600 to 700": [4.5, 0.036, 0.5, 0.14, 2.0], "700 to 800": [6.1, 0.04, 0.6, 0.11, 4.4], "800 to 900": [2.7, 0.025, 0.1, 0.1, 3.8], "900 to 1000": [5.5, 0.065, 0.5, 0.1, 14.8], "1000 to 1100": [5.6, 0.121, 0.8, 0.12, 16.6], "1100 to 1200": [2.6, 0.093, 0.2, 0.07, 8.9], "1200 to 1300": [1.5, 0.079, 0.1, 0.05, 4.0], "1300 to 1400": [1.0, 0.073, 0.0, 0.03, 5.5], "1400 to 1500": [2.5, 0.095, 0.1, 0.04, 13.1], "1500 to 1600": [0.4, 0.092, 0.0, 0.03, 1.2], "1600 to 1700": [0.2, 0.001, 0.0, 0.03, 0.1], "1900 to 2000": [0.4, 0.015, 0.0, 0.02, 2.2], "2000 to 2100": [0.1, 0.016, 0.0, 0.02, 0.3]}}, "dielectric_response": {"method": "Perturbation theory in r²SCAN+rVV10 by our DFT code, on a shifted 2×2×2 mesh, with the ions' part from the harmonic modes at Γ. One soft mode can dominate that part in a cell, so these are medians over every cell.", "known_error": "These weren't themselves checked against measurements. In 356 oxide cells both constants were a median 2% above those of a method in VASP, whose static constant erred by about 25% against measured oxides. That one was 1.6 to 1.8 times too high for five of nine films with much La or Zr, and only 0.4 to 0.6 of the four highest measured constants, those of Nb₂O₅, SrTa₂O₆, LaLuO₃ and a bismuth borate.", "electronic_dielectric_constant": 2.73, "static_dielectric_constant": 9.49, "mean_born_charges_e": {"B": 2.0, "Ba": 2.63, "O": -1.77, "Si": 3.07}}, "notes_on_the_results": {"caution": ["In these cells, as last relaxed in r²SCAN+rVV10 by our DFT code, boron has only two neighbours within 2 Å at 8 of 84 sites. The learned potential's fast quench often leaves such atoms, which a real glass needn't have. In r²SCAN+rVV10, cells with them typically have a harmonic mode at 1,800 to 2,100 cm⁻¹, which cells without them lack."]}, "run_times": ["r²SCAN+rVV10 relaxation, perturbation theory with a field and Allen–Feldman sums in our DFT code, 6 runs (97 to 102 atoms): 446 to 647 s each on 16 vCPUs (AMD EPYC)."]}